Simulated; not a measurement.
{"formula": "RbAlSiO4", "space_group": "Pna2_1", "property": "spontaneous polarisation and its reversal", "method": {"name": "r²SCAN, by the Berry phase along a path from a relaxed non-polar structure, at 0 K", "program": "The DFT code, with our own scripts for that structure, the path, the branch and the barrier", "known_error": "In our tests on 22 ferroelectric phases, the polarisation at 0 K was typically 28% from the one measured at finite temperature and usually too high, by half or more in all five with barriers under 5 meV per atom. At worst it was 6.6 times the measured one in SrBi₂Ta₂O₉ and 3.5 times in Sn₂P₂S₆, or 1.9 and 2.3 times other published values, which we took up only after seeing those misses. No measurement tests the barrier or the field."}, "notes": ["The polarisation is the change from the reference, a non-polar structure halfway to the reversed crystal, on the one branch that the Berry phase follows over 7 points of a path from there to the crystal, which are interpolated and not relaxed. It is the charge that this route carries, and one that moves other atoms, or turns whole molecules, can give another size or the opposite sign.", "The reference was relaxed with its symmetry held, and is given with its own axes, origin and order of sites.", "The reference is the top of the path. Another route could be easier.", "The ideal field comes from the path's steepest slope of the energy against the polarisation, with the whole crystal turning over at once. Real crystals switch at far lower fields, by moving the walls between domains, if they don't break down first.", "Of four far references that were found, DFT was given only the two that a learned potential, PET-OMat, chose after relaxing each itself. No value here is the potential's.", "References were sought only in the crystal's primitive cell. An antipolar order that needs a larger cell wasn't tried, and could lie far lower, even below the crystal.", "The remaining notes are on the crystal's structure and ground state.", "The gap in r²SCAN is typically 20 to 30% too narrow, by our tests."], "caution": "Some of these results are doubtful; see the notes after them.", "values": {"spontaneous_polarisation_μC_per_cm2": 2.7, "switching_barrier_upper_bound_meV_per_atom": 8.0, "polar_well_depth_upper_bound_meV_per_atom": 8.0, "ideal_switching_field_upper_bound_MV_per_cm": 59.6, "its_components_along_the_axes_μC_per_cm2": {"c": -2.6}, "quanta_between_branches_μC_per_cm2": {"c": 19.9}, "shifts_along_the_polarisation_Å": {"Rb": 0.12, "Al": 0.01, "Si": 0.01, "O1": 0.02, "O2": 0.2, "O3": 0.21, "O4": -0.43}, "reference_band_gap_eV": 4.97, "reference_energy_above_the_crystal_meV_per_atom": 8.0, "reference_structure": {"space_group": "Pnma", "cell": {"a": 8.535, "b": 5.433, "c": 9.429}, "sites": [["Rb", "4c", 0.0177, 0.25, 0.1922], ["Al", "4c", 0.3184, 0.25, 0.9018], ["Si", "4c", 0.2065, 0.25, 0.5654], ["O", "4c", 0.019, 0.25, 0.5765], ["O", "4c", 0.286, 0.25, 0.7205], ["O", "8d", 0.2319, 0.5087, 0.9792]]}}, "structure": {"cell": {"a": 8.756, "b": 9.209, "c": 5.324}, "sites": [["Rb", "4a", 0.0011, 0.2065, 0], ["Al", "4a", 0.1875, 0.5832, 0.0196], ["Si", "4a", 0.1934, 0.416, 0.52], ["O", "4a", 0.0097, 0.415, 0.5184], ["O", "4a", 0.2423, 0.9595, 0.743], ["O", "4a", 0.2429, 0.0337, 0.2237], ["O", "4a", 0.2476, 0.7564, 0.1024]], "relaxed_in": "r²SCAN", "starting_structure": "a calculated one from the Materials Project"}, "ground_state": {"method": "r²SCAN", "program": "dft", "energy_above_hull_meV_per_atom": 0, "magnetic_order": "none"}, "notes_on_the_results": {"notes": ["The shifts of the crystal's sites run from the reference to the crystal, and are measured from the mean of the O atoms. The largest shift in any direction is 0.61 Å, of O.", "The path has a gap at every point that was calculated.", "The search went on to far references, which take a large shear, or a shift of over 1.2 Å for some atom or 0.56 Å as a root mean square. Their paths' values are printed only for comparison, since a real crystal may well not switch by so long a route.", "A far one, in space group P-1, lies 225 meV per atom above the crystal. Its unrelaxed path's barrier is 693 meV per atom, and it carries 17.2 μC/cm².", "A far one, in space group Pnna, lies 819 meV per atom above the crystal. Its unrelaxed path's barrier is 819 meV per atom, and it carries 57.0 μC/cm²."]}, "run_times": {"this_property": ["r²SCAN relaxation, 5 runs (28 atoms): from 7 s (24 k-points, 2 steps) to 21 s (24 k-points, 10 steps) on 16 vCPUs, summing to 76 s.", "r²SCAN single point, 3 runs (28 atoms): from 11 s (108 k-points) to 15 s (96 k-points) on 16 vCPUs (AMD EPYC), summing to 40 s.", "r²SCAN single point with band energies, 4 runs (28 atoms): from 10 s (24 k-points, bands at 35 k-points) to 19 s (30 k-points, bands at 104 k-points) on 16 vCPUs (AMD EPYC), summing to 53 s.", "r²SCAN single point with band energies, 2 runs (28 atoms, 24 k-points, bands at 4 k-points): 15 to 17 s each on 4 vCPUs (AMD EPYC).", "r²SCAN single point with Berry-phase polarisation, 7 runs (28 atoms, 45 k-points): 65 to 93 s each on 4 vCPUs (AMD EPYC), summing to 9.2 min.", "r²SCAN single point with Berry-phase polarisation, 21 runs (28 atoms): from 40 s to 70 s (both of those: 45 k-points) on 16 vCPUs, summing to 18 min.", "The learned potential PET-OMat, screening of polarisation-switching paths (28 atoms, 4 paths): 34 s on 4 vCPUs (AMD EPYC).", "Together these used 6.3 vCPU-hours."]}}